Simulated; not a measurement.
{"formula": "Ba6Bi2Te3O18", "space_group": "Immm", "property": "band gap under pressure", "method": {"name": "r²SCAN, from cells of slightly less and more volume with the shape and atoms relaxed, at 0 K", "program": "dft", "known_error": "In our tests of r²SCAN on nine mostly stiff crystals without moments, the gap's dE/d ln V was on average 1.0 eV from the measured one and its dE/dP 7 meV per GPa, though a soft crystal's error per GPa can be many times that."}, "notes": ["The slopes leave out spin–orbit coupling, which can change them.", "The remaining notes are on the crystal's structure and ground state.", "With spin–orbit coupling a gap in r²SCAN is usually too narrow, so it needn't be nearer the real one than the gap without."], "caution": "Some of these results are doubtful; see the notes after them.", "values": {"gap_slope_with_pressure_meV_per_GPa": 2.4, "gap_slope_with_log_volume_eV": -0.25, "least_direct_gap_slope_with_log_volume_eV": null, "hydrostatic_bulk_modulus_GPa": 107}, "structure": {"cell": {"a": 6.003, "b": 8.519, "c": 18.053}, "sites": [["Ba", "4g", 0, 0.2776, 0], ["Ba", "8l", 0, 0.2329, 0.3467], ["Bi", "4i", 0, 0, 0.1664], ["Te", "2b", 0, 0.5, 0.5], ["Te", "4j", 0.5, 0, 0.3314], ["O", "4h", 0, 0.278, 0.5], ["O", "8l", 0, 0.2699, 0.1685], ["O", "8m", 0.2699, 0, 0.0771], ["O", "8m", 0.2713, 0, 0.2555], ["O", "8m", 0.275, 0, 0.4058]], "relaxed_in": "r²SCAN", "starting_structure": "a calculated one from the Materials Project"}, "ground_state": {"method": "r²SCAN", "program": "dft", "energy_above_hull_meV_per_atom": 0, "band_gap_eV": 2.6, "band_gap_with_spin_orbit_eV": 2.3, "magnetic_order": "none"}, "notes_on_the_results": {"notes": ["With 2% less and more volume (steps of 0.02 in ln V), and the shape and atoms relaxed, the pressure changes by +2.23 and −2.04 GPa, which is a bulk modulus of 107 GPa. Each 1% of volume changes a by 0.33%, b by 0.32% and c by 0.35%.", "The r²SCAN gap changes by +4 meV when squeezed and by −6 meV when stretched, so dE/d ln V is −0.25 eV and dE/dP is 2.4 meV per GPa.", "The least direct gap is given no slope, since the cell folds the bands of a smaller one.", "Its elastic constants didn't settle whether the structure is mechanically stable, and these results are for it with its symmetry kept.", "A slope of under 1 eV in the volume is within the method's error, so even its sign is unsure.", "The remaining notes are on the crystal's structure and ground state.", "Without spin–orbit coupling, a wide gap in r²SCAN of an oxide of Bi is typically within about 10% of the measured edge of absorption."]}, "run_times": {"this_property": ["r²SCAN relaxation in a fixed cell, 6 runs (29 atoms, 72 k-points): from 23 s (4 steps) to 36 s (6 steps) on 16 vCPUs (AMD EPYC), summing to 3.0 min.", "r²SCAN single point with band energies, 3 runs (29 atoms, 24 k-points, bands at 28 k-points): 13 to 16 s each on 16 vCPUs (AMD EPYC), summing to 43 s.", "Together these used 59 vCPU-minutes."]}}